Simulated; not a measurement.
{"formula": "TmCuSi", "space_group": "P6_3/mmc", "property": "electric field gradients and quadrupole couplings", "method": {"name": "r²SCAN", "program": "our DFT code", "known_error": "In our tests on 74 crystals, 83 quadrupole couplings of various elements lay typically 10% from the measured ones, and within 25% four times in five, though small ones can be far off."}, "notes": ["The gradients are for atoms at rest. Vzz is the tensor's principal value of largest size. A coupling is the size of eQVzz/h, for the isotope's tabulated quadrupole moment Q (Stone, IAEA, INDC(NDS)-0833, 2021).", "In our tests on five metals of lanthanides with 4f in the core, each relaxed in both codes, our DFT code's and VASP's gradients at atoms other than the lanthanide and Pt differed by up to a quarter, and small ones and their asymmetries by more.", "Any hyperfine field from the 4f moments of Tm is left out.", "The remaining notes are on the crystal's structure and ground state.", "Tm is calculated as trivalent, with its 4f electrons held in the core, so their moment and levels are left out. Its PAW file is pslibrary's, regenerated with an added f projector that was set by agreement with VASP."], "caution": "Some of these results are doubtful; see the notes after them.", "structure": {"cell": {"a": 4.075, "c": 7.395}, "sites": [["Tm", "2a", 0, 0, 0], ["Cu", "2c", "1/3", "2/3", 0.25], ["Si", "2d", "1/3", "2/3", 0.75]], "relaxed_in": "r²SCAN", "starting_structure": "a measured one from the Crystallography Open Database"}, "values": {"sites": {"Tm": {"Vzz_1e21_V_per_m2": null}, "Cu": {"Vzz_1e21_V_per_m2": 7.02, "asymmetry": 0.0, "Vzz_axis": "along c", "isotope": "63Cu", "quadrupole_coupling_size_MHz": 37.4, "highest_NQR_line_MHz": 18.7}, "Si": {"Vzz_1e21_V_per_m2": 0.57, "asymmetry": 0.0}}}, "ground_state": {"method": "r²SCAN", "program": "our DFT code", "energy_above_hull_meV_per_atom": 0, "magnetic_order_without_4f_moments": "none"}, "notes_on_the_results": {"notes": ["In 10²¹ V/m², Vzz comes out as −3.47 (asymmetry 0.00) at Tm. That isn't given as a value, since the 4f electrons are frozen as a round shell, which leaves out their own gradient.", "By Löwdin's projections, Cu's d orbitals hold 9.68 electrons, and dxy + dx²−y² − (dxz + dyz)/2 − dz² is −0.07, with z along the axis of Vzz. These counts move charge from anions to cations, so they compare only between sites with like neighbours, and to about 0.03 electron. A positive imbalance makes Vzz more positive, but uneven p orbitals, which aren't counted, often outweigh it.", "At Si, a coarser mesh of k-points may change the gradient by up to a quarter, or by 0.04 × 10²¹ V/m² where it is small."]}, "run_times": {"this_property": ["Our DFT code, r²SCAN single point with electric field gradients, 2 runs (6 atoms): 42 s (2,304 k-points) and 59 s (4,400 k-points) on 4 vCPUs (Intel Xeon).", "Our DFT code, r²SCAN single point (6 atoms, 1,008 k-points): 13 s on 4 vCPUs (AMD EPYC).", "Together these used 7.6 vCPU-minutes."]}}